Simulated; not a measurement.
{"formula": "Sc2CoAuGa4", "space_group": "Amm2", "property": "orbital make-up of the electronic states", "method": {"name": "r²SCAN, with Löwdin's projections of the states", "program": "our DFT code", "known_error": "In our tests on 61 crystals, our DFT code and VASP agreed within 0.05 eV on a centre and 1 point on a share nine times in ten, but another choice of orbitals often changes a share by 10 to 60% of itself, and typically moves a centre by 0.1 eV, or by 0.3 for an early metal's d and 0.7 for a metal's p."}, "notes": ["Our DFT code projects the states on free atoms' orbitals, made orthogonal by Löwdin's method, and our own script averages over energy, so counts and shares are approximate.", "A shell's centre is the mean energy of the middle 80% of its filled states, over all its element's atoms, and its marks are the means around their 10% and 90% points. Its count includes its share of the bonds, so a formally empty shell has one too.", "Energies are from the Fermi level, and states are counted down to −12 eV, or −17 for Sc 3d, Ga 4s and Ga 4p. A shell may have gaps between its marks, so its centre is a mean and needn't be a level. Weight in a distant band can pull a mark far out, and the centre too.", "Densities of states are of both spins, and are converged to about 5%, except beside narrow peaks and in dips. Those at the Fermi level are averaged over about 0.1 eV, so beside a steep edge they take in its tail.", "The rest of the states lies in shells that aren't named, such as most elements' outer s, or in no orbital, as between the atoms. Most metals' empty p shells aren't projected on, so their neighbours' counts and shares take in part of that weight.", "The d shell of Sc is wide enough to take in part of the neighbours' states, so its weight in the filled states and at the Fermi level can be too high.", "These states are calculated without spin–orbit coupling, which would split Au 5d.", "The remaining notes are on the crystal's structure and ground state.", "r²SCAN puts the magnetic metals Cr, Fe and Co too low in energy beside many of their compounds, so one that has been made can seem unstable, most of all where that element is among its competing phases."], "values": {"filled_shells": {"Sc 3d": {"electrons_per_atom": 1.9, "centre_eV": -2.0, "lower_mark_eV": -6.4, "upper_mark_eV": -0.3}, "Co 3d": {"electrons_per_atom": 8.0, "centre_eV": -1.29, "lower_mark_eV": -2.5, "upper_mark_eV": -0.4}, "Au 5d": {"electrons_per_atom": 9.4, "centre_eV": -5.92, "lower_mark_eV": -7.1, "upper_mark_eV": -4.2}, "Ga 4s": {"electrons_per_atom": 1.1, "centre_eV": -6.85, "lower_mark_eV": -9.7, "upper_mark_eV": -2.4}, "Ga 4p": {"electrons_per_atom": 2.4, "centre_eV": -3.35, "lower_mark_eV": -7.8, "upper_mark_eV": -0.7}}, "states_at_the_fermi_level_per_eV_per_atom": 0.39, "mean_states_per_eV_per_atom_in_ranges_from_the_fermi_level": {"−1.5 to 0 eV": 0.81, "−0.3 to 0 eV": 0.54, "0 to 0.3 eV": 0.32, "0 to 1.5 eV": 0.43}, "shares_at_the_fermi_level_percent": {"Sc 3d": 36, "Co 3d": 28, "Ga 4p": 26, "Ga 4s": 2, "Au 5d": 2, "the rest": 6}, "states_at_the_fermi_level_per_eV_per_atom_of_its_element": {"Sc 3d": 0.57, "Co 3d": 0.87, "Au 5d": 0.062, "Ga 4s": 0.018, "Ga 4p": 0.2}}, "structure": {"cell": {"a": 6.562, "b": 4.14, "c": 9.689}, "sites": [["Sc", "2a", 0, 0, 0], ["Sc", "2b", 0.5, 0, 0.1565], ["Co", "2a", 0, 0, 0.2765], ["Au", "2b", 0.5, 0, 0.869], ["Ga", "4c", 0.1889, 0, 0.7042], ["Ga", "4c", 0.2826, 0, 0.4387]], "relaxed_in": "r²SCAN", "starting_structure": "a calculated one from the Open Quantum Materials Database"}, "ground_state": {"method": "r²SCAN", "program": "our DFT code", "energy_above_hull_meV_per_atom": 50, "magnetic_order": "none"}, "notes_on_the_results": {"notes": ["Within 1.5 eV of the Fermi level the density of states, per eV and atom and averaged over about 0.1 eV, is highest (1.01) at −1.10 eV. It stays above half of that from −2.12 to −0.12 eV, which reaches beyond those 1.5 eV. Within 1.5 eV of the Fermi level it is lowest (0.22) at +0.55 eV."]}, "run_times": {"this_property": ["Our DFT code, r²SCAN single point with density of states (8 atoms, 486 k-points, 2,890-point k-mesh for the density of states): 43 s on 16 vCPUs (AMD EPYC)."]}}